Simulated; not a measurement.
{"formula": "AgCrZrS4", "space_group": "Imma", "property": "electric field gradients and quadrupole couplings", "method": {"name": "r²SCAN", "program": "dft", "known_error": "In our tests on 74 crystals, none a known magnet or with a U, 83 quadrupole couplings lay typically 10% from the measured ones, but small ones can be far off, and in four salts with nearly degenerate d orbitals Fe's Mössbauer splittings were mostly 1.6 to 3 times too large."}, "notes": ["The gradients are for atoms at rest. Vzz is the tensor's principal value of largest size. A coupling is the size of eQVzz/h, for the isotope's tabulated quadrupole moment Q (Stone, IAEA, INDC(NDS)-0833, 2021). A site's number counts its element's sites in the structure's order.", "The gradients are those of the magnetic state, whose order, uneven filling of the orbitals or slight distortion can give a site a gradient or an asymmetry that the structure's symmetry forbids. Where it makes a site's atoms differ, the largest is given. An NQR line leaves out the hyperfine field of that order, which would split it.", "The remaining notes are on the crystal's structure and ground state.", "r²SCAN can choose the wrong magnetic order, or give one to a crystal that really has none."], "caution": "The crystal's structure or ground state is in some doubt; see the notes after the results.", "values": {"sites": {"Ag": {"Vzz_1e21_V_per_m2": -4.43, "asymmetry": 0.69}, "Cr": {"Vzz_1e21_V_per_m2": -1.09, "asymmetry": 0.41, "isotope": "53Cr", "quadrupole_coupling_size_MHz": 3.97, "highest_NQR_line_MHz": 2.04}, "Zr": {"Vzz_1e21_V_per_m2": -3.99, "asymmetry": 0.55, "isotope": "91Zr", "quadrupole_coupling_size_MHz": 17.0, "highest_NQR_line_MHz": 4.84}, "S1": {"Vzz_1e21_V_per_m2": -5.15, "asymmetry": 0.13, "Vzz_axis": "towards a neighbouring Zr", "isotope": "33S", "quadrupole_coupling_size_MHz": 8.64, "highest_NQR_line_MHz": 4.33}, "S2": {"Vzz_1e21_V_per_m2": 3.91, "asymmetry": 0.44, "Vzz_axis": "towards a neighbouring Cr", "isotope": "33S", "quadrupole_coupling_size_MHz": 6.56, "highest_NQR_line_MHz": 3.39}}}, "structure": {"cell": {"a": 7.368, "b": 7.526, "c": 10.385}, "sites": [["Ag", "4e", 0, 0.25, 0.6387], ["Cr", "4c", 0.25, 0.25, 0.25], ["Zr", "4a", 0, 0, 0], ["S", "8h", 0, 0.0365, 0.2457], ["S", "8i", 0.2371, 0.25, 0.0137]], "relaxed_in": "r²SCAN", "starting_structure": "a calculated one from the Materials Project"}, "ground_state": {"method": "r²SCAN", "program": "dft", "energy_above_hull_meV_per_atom": 6, "magnetic_order": "antiferromagnetic"}, "notes_on_the_results": {"notes": ["By Löwdin's projections, S1's p orbital along the axis of Vzz holds 1.65 electrons, and the two across it 1.57 each on average; S2's p orbital along the axis of Vzz holds 1.55 electrons, and the two across it 1.60 each on average. These counts move charge from anions to cations, so they compare only between sites with like neighbours, and to about 0.03 electron. In our tests an imbalance of under 0.2 electron followed the gradient poorly.", "The remaining notes are on the crystal's structure and ground state.", "The crystal's relaxation began in space group Ima2 with 14 atoms in the primitive cell, and ended within 0.03 Å of the higher symmetry of space group Imma.", "Learned potentials relaxed some other structures of this formula and put them higher, and DFT didn't calculate them, so one may still be lower.", "Without a U, the gap in r²SCAN of a compound with moments on an open d shell can be several times too narrow."]}, "run_times": {"this_property": ["r²SCAN single point with electric field gradients (28 atoms, 64 k-points, spin-polarised): 33 s on 16 vCPUs (AMD EPYC).", "r²SCAN single point (28 atoms, 64 k-points, spin-polarised): 48 s on 16 vCPUs (AMD EPYC).", "Together these used 22 vCPU-minutes."]}}